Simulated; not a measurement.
{"fragment": "H2", "formula": "H2", "covered_by": "Si*, 20 in the cell, or 12.6 a nm²", "face": "MnP-type RhSi(011)", "about": "Part of a network of reactions for the thermal atomic layer deposition of RhSi on itself. The slab was cut from the crystal at rev-vdW-DF2's lattice (a = 5.570, b = 3.107, c = 6.393 Å), and is 7.0 Å thick, with its lowest 50% of atoms held and Si outermost. In rev-vdW-DF2 it had the lowest surface energy of 38 endings of 9 low-index faces that aren't polar, each in its smallest cell, at chemical potentials midway between those of the film's equilibria with its two neighbouring solids. In rev-vdW-DF2's tests of this slab with Cl, CO and an adatom, a finer k-mesh than the energies' moved an energy of adsorption by up to 0.02 eV (1.2%), and more held layers by 0.05 eV (3.8%), where the percentages are of those energies' mean size. The film is taken to be this form of the crystal, though it may grow in another, or be amorphous.", "method": "Plane-wave PAW DFT in our DFT code. rev-vdW-DF2 made the structures and vibrations, from starts that learned potentials proposed, and r²SCAN+rVV10, optB88-vdW and RPBE are single points on those structures. optB88-vdW is close kin to rev-vdW-DF2, so their agreement shows little. RPBE has no dispersion, so it binds large fragments too weakly, to the slab and to each other. A star marks what is adsorbed. Energies are electronic, with no zero-point energy unless they say so. PET-MAD ran with D3 dispersion. The slab is Rh48Si48, with its lowest 48 atoms held, in a cell of 1.58 nm² by 25 Å, with a dipole correction. Its k-mesh is 2×2 shifted for structures and 2×2 shifted for energies, which are extrapolated from a Gaussian smearing of 0.2 eV. Each energy had a search for lower electronic states. rev-vdW-DF2's also tested for a magnet, and the other methods have spin only where it found one. In a bond or a structure the slab's atoms are marked (s) and the layer's (l), and z is from the slab's highest atom under the layer alone. Atoms count as bonded within 1.22 times the sum of their covalent radii plus 0.1 Å, and hollows of different stacking aren't told apart. Wavenumbers are with the slab held still, so by the reduced mass the stretch of a bond to one of its atoms is too low, by up to about half where that atom is much the lighter. The layer is held still too, so the stretch of a heavy atom's bond to one of its light atoms can be several times too low. The layer serves as the surface. Its atoms stay near their places in the lowest arrangement found in which all touch the slab, and none of the slab's moves by over about 1.8 Å. Each energy is taken against that layer alone. Whatever the equation names is added to the whole layer. Whether such a layer would form, or last at a process's temperature, isn't tested here.", "the_layer_alone_in_rev-vdW-DF2": {"copies_by_their_bonds": {"Si to 2 Rh and 1 Si": 8, "Si to 1 Rh and 1 Si": 7, "Si to 1 Si": 3, "Si to 2 Rh": 1, "Si to 1 Rh and 2 Si": 1}, "contacts_of_bonding_length_between_copies": {"Si–Si": 27}}, "known_errors": ["Against 9 binding energies of H, O and small molecules on Ru, Rh and Ir, derived from measurements, the mean absolute error was 0.33 eV (29% of the mean size) in rev-vdW-DF2, 0.49 (43%) in r²SCAN+rVV10, 0.33 (29%) in optB88-vdW and 0.29 (25%) in RPBE. In rev-vdW-DF2, all of them were too strong. RPBE's error is mostly that of NH₃ and two alkanes, which it binds too weakly or not at all. In rev-vdW-DF2, 7 differences between them of over 0.2 eV (0.61 on average) were 25% off, and 100% had the right sign. So rev-vdW-DF2 missed our pass mark (0.2 eV and 25%, with differences under 50% off and 85% right in sign). Trends between faces are barely tested. No measured case had a halogen, a precursor or a large ligand, or was on Mo or a compound.", "That check is of clean faces. Among spectators only two values were checked, water's binding among O on Ru and CO's barrier to burning among O on Rh (with 0.44 of a layer, against the measured 0.5), and the mean absolute error was 0.18 eV (20% of the mean size) in rev-vdW-DF2, 0.33 (37%) in r²SCAN+rVV10, 0.18 (21%) in optB88-vdW and 0.27 (30%) in RPBE. These are too few for a pass.", "A lower arrangement may exist. A fragment that is no step's reactant has seldom had such a start.", "Of 161 random states and tops on covered faces, a search twice as long from another seed found one lower by over 0.1 eV for 29 (18%), by 1.12 eV at most, and only a higher one for 25. It found one for 1 of the 2 that had none.", "In 14 random cases with no spin in the narrower cells, VASP's r²SCAN+rVV10 gave the saddles' heights over their two ends within 0.008 eV of this program's on average (1.0% of their mean size), and 0.04 eV at worst."], "search": "The learned potential PET-MAD relaxed 40 starts, and then 16 changes to the lowest. The starts brought the free molecule down onto the layer, so a lower form may lie behind a barrier. Another learned potential relaxed the lowest again, with more starts. DFT relaxed 5 of the proposed structures.", "reaction": "H2(g) → H2*", "its_energy_eV": {"covered": {"rev-vdW-DF2": -0.07, "r²SCAN+rVV10": -0.06, "optB88-vdW": -0.09, "RPBE": 0.02, "range": "0.11 eV, of values near zero (0.03 eV without RPBE)", "signs": "too near zero to tell"}, "clean": {"rev-vdW-DF2": -0.05, "r²SCAN+rVV10": -0.05, "optB88-vdW": -0.07, "RPBE": 0.01}}, "rise_from_the_clean_face_eV": {"rev-vdW-DF2": -0.02, "r²SCAN+rVV10": -0.01, "optB88-vdW": -0.02, "RPBE": 0.01, "range": "0.03 eV, of values near zero (0.01 eV without RPBE)", "signs": "too near zero to tell"}, "in_rev-vdW-DF2": {"bonded": "no bond to the slab", "bonded_on_the_clean_face": "no bond to the slab", "bonds_to_the_slab_Å": "none, and the nearest contact is 3.52 Å", "own_bonds_Å": {"H1–H2": 0.75}, "bader_charge_e": -0.01, "bader_charges_e": {"H1": -0.01, "H2": -0.01}, "work_function_eV": {"the_layer_alone": 4.66, "with_it": 4.66}, "wavenumbers_cm-1": "49i 31 101 103 135 4263", "structure_Å": "H1 0.00 0.00 4.10; H2 -0.41 0.52 4.47"}, "run_times": ["a search for a fragment's layers with the learned potential PET-MAD (132 atoms): 6,828 s on 16 vCPUs (AMD EPYC).", "anneals by molecular dynamics, and relaxations with a learned potential, and not DFT (116 atoms): 104 s on one shared H100.", "relaxations with a learned potential, and not DFT, 2 runs (116 to 118 atoms): 1 to 4 s each on one shared H100.", "rev-vdW-DF2 relaxation of a slab in our DFT code, 9 runs (116 to 118 atoms): 104 to 619 s each on 16 vCPUs (AMD EPYC, Intel Xeon).", "rev-vdW-DF2 single point on a slab in our DFT code, with a search for lower electronic states, 4 runs (116 to 118 atoms): 42 to 351 s each on 16 vCPUs (AMD EPYC, Intel Xeon).", "a search for a fragment's poses with the learned potential PET-MAD (118 atoms): 284 s on 16 vCPUs (Intel Xeon).", "r²SCAN+rVV10 single point on a slab in our DFT code, with a search for lower electronic states, 2 runs (116 to 118 atoms): 125 to 243 s each on 16 vCPUs (AMD EPYC).", "optB88-vdW single point on a slab in our DFT code, with a search for lower electronic states, 2 runs (116 to 118 atoms): 41 to 49 s each on 16 vCPUs (AMD EPYC).", "RPBE single point on a slab in our DFT code, with a search for lower electronic states, 2 runs (116 to 118 atoms): 36 to 101 s each on 16 vCPUs (AMD EPYC, Intel Xeon).", "rev-vdW-DF2 force constants of an adsorbate by finite differences in our DFT code (118 atoms): 492 s on 16 vCPUs (AMD EPYC)."]}